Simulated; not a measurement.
{"formula": "C16H12N2O4PbS", "space_group": "P-1", "property": "spin–orbit splittings at the band edges", "method": {"name": "r²SCAN with spin–orbit coupling", "program": "dft", "known_error": "In our tests on 11 semiconductors with no atom heavier than tellurium, r²SCAN's split-off energies were typically 5% under the measured ones (in Carrier and Wei, arXiv:cond-mat/0403409), while its gaps are usually too narrow, and its spin splittings have had only one test against measurement (Sakano et al., arXiv:1205.3005)."}, "notes": ["The bands, and so the gap, were made self-consistent with spin–orbit coupling, with no atom moved.", "The crystal has an inversion, which with time reversal keeps every level twofold, so no band's spins are split.", "Coordinates of k are in the reciprocal axes of the conventional cell.", "The remaining notes are on the crystal's structure and ground state.", "The gap in r²SCAN+rVV10 is typically 20 to 30% too narrow, by our tests."], "structure": {"cell": {"a": 8.126, "b": 8.729, "c": 10.749, "alpha": 76.35, "beta": 80.64, "gamma": 78.05}, "sites": [["N", "2i", 0.0672, 0.2391, 0.3542], ["N", "2i", 0.1883, 0.5129, 0.5976], ["H", "2i", 0.0546, 0.0491, 0.7888], ["H", "2i", 0.1821, 0.7308, 0.1672], ["H", "2i", 0.1463, 0.9432, 0.9739], ["H", "2i", 0.234, 0.1204, 0.2299], ["H", "2i", 0.2652, 0.9247, 0.6342], ["H", "2i", 0.3, 0.9549, 0.0696], ["H", "2i", 0.3793, 0.921, 0.4015], ["H", "2i", 0.3547, 0.3079, 0.6575], ["H", "2i", 0.3903, 0.4968, 0.2476], ["H", "2i", 0.4127, 0.3006, 0.1449], ["H", "2i", 0.4975, 0.2909, 0.4332], ["H", "2i", 0.4999, 0.7192, 0.0127], ["Pb", "2i", 0.0608, 0.5364, 0.8324], ["C", "2i", 0.0036, 0.1416, 0.7113], ["C", "2i", 0.0084, 0.2475, 0.4776], ["C", "2i", 0.0757, 0.1336, 0.5825], ["C", "2i", 0.1275, 0.74, 0.2648], ["C", "2i", 0.1289, 0.6256, 0.4975], ["C", "2i", 0.1952, 0.1246, 0.3307], ["C", "2i", 0.1966, 0.6218, 0.368], ["C", "2i", 0.1911, 0.1805, 0.9622], ["C", "2i", 0.2126, 0.0134, 0.5548], ["C", "2i", 0.2529, 0.0014, 0.9759], ["C", "2i", 0.2744, 0.0108, 0.4281], ["C", "2i", 0.3141, 0.3961, 0.5735], ["C", "2i", 0.3331, 0.499, 0.3458], ["C", "2i", 0.3329, 0.6554, 0.9036], ["C", "2i", 0.3918, 0.3856, 0.4486], ["C", "2i", 0.4719, 0.7431, 0.9134], ["O", "2i", 0.0748, 0.2216, 0.0465], ["O", "2i", 0.2589, 0.2734, 0.8684], ["O", "2i", 0.2678, 0.5725, 0.0029], ["O", "2i", 0.2897, 0.6718, 0.7912], ["S", "2i", 0.4224, 0.9569, 0.8517]], "relaxed_in": "r²SCAN+rVV10", "starting_structure": "a measured one from the Crystallography Open Database"}, "values": {"r²SCAN_gap_without_the_coupling_eV": 2.16, "r²SCAN_gap_with_the_coupling_eV": 2.17, "valence_top_at": "near k = (0.29, −0.21, 0)", "conduction_bottom_at": "zone-boundary point k = (0, 0.5, 0)", "valence_spin_splitting_meV": 0, "valence_spin_splitting_coefficient_α_eV_Å": 0, "conduction_spin_splitting_meV": 0, "conduction_spin_splitting_coefficient_α_eV_Å": 0}, "ground_state": {"method": "r²SCAN+rVV10", "program": "dft", "energy_above_hull_meV_per_atom": 201, "magnetic_order": "none"}, "notes_on_the_results": {"notes": ["Without the coupling, the conduction edge at the zone-boundary point k = (0, 0.5, 0) has three levels within 231 meV. With it, the second pair of levels there lies 204 meV higher than the first, and the third 226 meV higher. The closest fit to one threefold level has a split-off energy of under 1 meV. That doesn't count as a value, since the fit misses one of the levels by 3.8 meV.", "Without the coupling, the valence edge isn't a threefold level that lies clear of the other bands, so it gets no split-off energy."]}, "run_times": {"this_property": ["r²SCAN single point, 2 runs (72 atoms): 13 s (18 k-points) and 34 s (60 k-points) on 16 vCPUs.", "r²SCAN single point with band energies, 3 runs (72 atoms, 18 k-points): from 13 s (bands at 15 k-points) to 43 s (bands at 82 k-points) on 16 vCPUs (AMD EPYC), summing to 94 s.", "r²SCAN+SOC single point with band energies (72 atoms, 18 k-points, with a search for the band edges over many further k-points): 45 s on 16 vCPUs (AMD EPYC).", "Together these used 50 vCPU-minutes."]}}